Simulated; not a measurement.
{"formula": "SrCaAu4Zn2", "space_group": "R-3m", "property": "orbital make-up of the electronic states", "method": {"name": "r²SCAN, with Löwdin's projections of the states", "program": "our DFT code", "known_error": "In our tests on 61 crystals, our DFT code and VASP agreed within 0.05 eV on a centre and 1 point on a share nine times in ten, but another choice of orbitals often changes a share by 10 to 60% of itself, and typically moves a centre by 0.1 eV, or by 0.3 for an early metal's d and 0.7 for a metal's p."}, "notes": ["Our DFT code projects the states on free atoms' orbitals, made orthogonal by Löwdin's method, and our own script averages over energy, so counts and shares are approximate.", "A shell's centre is the mean energy of the middle 80% of its filled states, over all its element's atoms, and its marks are the means around their 10% and 90% points. Its count includes its share of the bonds, so a formally empty shell has one too.", "In our tests against measurement (in arXiv:1505.05245 and arXiv:2007.11150), r²SCAN put the d states of Zn and Cd 1.6 to 3.2 eV too high.", "Energies are from the Fermi level, and states are counted down to −12 eV, or −17 for Zn 3d. A shell may have gaps between its marks, so its centre is a mean and needn't be a level. Weight in a distant band can pull a mark far out, and the centre too.", "Densities of states are of both spins, and are converged to about 5%, except beside narrow peaks and in dips. Those at the Fermi level are averaged over about 0.1 eV, so beside a steep edge they take in its tail.", "The empty d shells of Sr and Ca are projected on for the shares, and not for the counts.", "The d shells of Sr and Ca are wide enough to take in part of the neighbours' states, so their weight at the Fermi level can be too high.", "These states are calculated without spin–orbit coupling, which would split Au 5d."], "caution": "Some of these results are doubtful; see the notes after them.", "values": {"filled_shells": {"Au 5d": {"electrons_per_atom": 9.8, "centre_eV": -4.83, "lower_mark_eV": -6.2, "upper_mark_eV": -3.7}, "Zn 3d": {"electrons_per_atom": 10.0, "centre_eV": -7.68, "lower_mark_eV": -7.9, "upper_mark_eV": -6.7}}, "states_at_the_fermi_level_per_eV_per_atom": 0.4, "mean_states_per_eV_per_atom_in_ranges_from_the_fermi_level": {"−1.5 to 0 eV": 0.28, "−0.3 to 0 eV": 0.32, "0 to 0.3 eV": 0.42, "0 to 1.5 eV": 0.47}, "shares_at_the_fermi_level_percent": {"Sr 4d": 15, "Ca 3d": 10, "Au 5d": 6, "the rest": 69}, "states_at_the_fermi_level_per_eV_per_atom_of_its_element": {"Sr 4d": 0.47, "Ca 3d": 0.31, "Au 5d": 0.05, "Zn 3d": 0.005}}, "structure": {"cell": {"a": 4.503, "c": 30.522}, "sites": [["Sr", "3a", 0, 0, 0], ["Ca", "3b", 0, 0, 0.5], ["Au", "6c", 0, 0, 0.1076], ["Au", "6c", 0, 0, 0.3991], ["Zn", "6c", 0, 0, 0.246]], "relaxed_in": "r²SCAN", "starting_structure": "a calculated one from the Alexandria database"}, "ground_state": {"method": "r²SCAN", "program": "our DFT code", "energy_above_hull_meV_per_atom": 46, "magnetic_order": "none"}, "notes_on_the_results": {"notes": ["Within 1.5 eV of the Fermi level the density of states, per eV and atom and averaged over about 0.1 eV, is highest (0.51) at +1.10 eV. Within 1.5 eV of the Fermi level it is lowest (0.24) at −0.65 eV.", "The rest of the states lies in shells that aren't named, such as most elements' outer s, or in no orbital, as between the atoms. At the Fermi level it is so large that the named shells are a poor description. Most metals' empty p shells aren't projected on, so their neighbours' counts and shares take in part of that weight."]}, "run_times": {"this_property": ["Our DFT code, r²SCAN single point with density of states, 2 runs (8 atoms, 9×9×9 k-mesh, 17×17×17 k-mesh for the density of states): 35 s each on 16 vCPUs (AMD EPYC).", "Of these, the runs added for the analysis of the shells (methods run: r²SCAN) used 9.3 vCPU-minutes.", "Of these, the runs added for the analysis of the Fermi level (methods run: r²SCAN) used 9.3 vCPU-minutes.", "A calculation may also rest on runs that weren't added for it."]}}